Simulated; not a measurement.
{"formula": "CaLaPS", "space_group": "R3m", "property": "relaxed structure and formation energy", "method": {"name": "r²SCAN+rVV10", "program": "dft", "known_error": "On compounds with a large volume per atom in our tests, it missed measured formation enthalpies by 0.06 eV per atom and volumes by 1.7% on average. Its competing phases and elements may have used one too. Put on one zero, their energies agreed within 0.13 meV per atom in nine of ten, but about one magnetic run in fifty ended in another state."}, "notes": ["A learned potential took the relaxation's first steps, and DFT finished it. No distortion of lower symmetry was looked for, except any that an order of spins or orbitals brings, so the crystal may be unstable against one.", "The hull is built from a list of measured and predicted phases of these elements, in the same method. Most of those were relaxed by a learned potential and then loosely by DFT, which in a few left the potential's cell as it was.", "Our list of phases has no other structure of this formula, so none was compared.", "The gap in r²SCAN+rVV10 is typically 20 to 30% too narrow, by our tests."], "values": {"formation_energy_eV_per_atom": -2.075, "energy_above_hull_meV_per_atom": 77, "cohesive_energy_eV_per_atom": 5.34, "band_gap_eV": 1.1, "gap_is_direct": false, "least_direct_gap_eV": 1.41, "density_g_per_cm3": 3.91, "volume_Å3_per_atom": 25.68, "magnetic_order": "none", "dimensions_of_bonding": 3, "is_polar": true, "nearest_neighbours_Å": {"La–P": 2.9, "Ca–P": 2.94, "Ca–S": 2.95}, "neighbours": {"Ca": "3 P at 2.94 Å and 3 S at 2.95 Å [CaP₃S₃ octahedron]", "La": "3 P at 2.90 Å and 3 S at 3.02 Å [LaP₃S₃ octahedron]", "P": "3 La at 2.90 Å and 3 Ca at 2.94 Å", "S": "3 Ca at 2.95 Å and 3 La at 3.02 Å"}, "lowest_mixture_of_other_formulas": [{"formula": "CaS", "space_group": "Fm-3m", "share_of_atoms": 0.5, "formation_energy_eV_per_atom": -2.485, "structure_is_from": "the Materials Project"}, {"formula": "LaP", "space_group": "Fm-3m", "share_of_atoms": 0.5, "formation_energy_eV_per_atom": -1.819, "structure_is_from": "the Materials Project"}], "energy_above_that_mixture_meV_per_atom": 77}, "structure": {"cell": {"a": 4.196, "c": 20.209}, "sites": [["Ca", "3a", 0, 0, 0], ["La", "3a", 0, 0, 0.4949], ["P", "3a", 0, 0, 0.7492], ["S", "3a", 0, 0, 0.2504]], "relaxed_in": "r²SCAN+rVV10", "before_relaxation": {"source": "a calculated one from the Alexandria database", "space_group": "R3m", "cell": {"a": 4.209, "c": 20.293}, "sites": [["Ca", "3a", 0, 0, 0], ["La", "3a", 0, 0, 0.4946], ["P", "3a", 0, 0, 0.7492], ["S", "3a", 0, 0, 0.2493]]}}, "notes_on_the_results": {"notes": ["Through its 3 P and 3 S, Ca shares edges with 6 Ca and 6 La, and corners with 6 La. Through its 3 P and 3 S, La shares edges with 6 Ca and 6 La, and corners with 6 Ca.", "The formation energy is relative to fcc Ca, double hcp La, black P (measured enthalpies usually start from red P or else from white P, which lies higher) and orthorhombic S₈.", "No moments survive from a start with parallel spins.", "The band gap is indirect, from Γ to the zone-boundary point k = (0, 0.5, 1). The least direct gap lies at the zone-boundary point k = (0, 0.5, 1). Here k is in the reciprocal axes of the conventional cell."]}, "run_times": {"relaxation_and_ground_state": ["The learned potential PET-MAD, first guess at the structure, which DFT may not use (4 atoms): 18 s on 4 vCPUs (AMD EPYC).", "r²SCAN+rVV10 single point, 2 runs (4 atoms): 7 s (108 k-points, spin-polarised) and 8 s (392 k-points) on 4 vCPUs (AMD EPYC).", "r²SCAN+rVV10 relaxation (4 atoms, 108 k-points, 5 steps): 14 s on 4 vCPUs (AMD EPYC).", "r²SCAN+rVV10 single point with band energies, 2 runs (4 atoms, 108 k-points): 6 s (bands at 8 k-points) and 10 s (bands at 68 k-points) on 4 vCPUs (AMD EPYC).", "Together these used 4.2 vCPU-minutes."]}}